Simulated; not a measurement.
{"material": "amorphous Sb₄₄S₅₆", "family": "selector and phase-change alloys", "design": {"base": "S", "second": "Sb", "second_percent": 44, "third": null, "third_percent": 0, "fourth": null, "fourth_percent": 0}, "nominal_atomic_percent": {"S": 56.0, "Sb": 44.0}, "method": "One cell of this glass, which learned potentials quenched from the melt and DFT then relaxed. One cell's values scatter about the glass's. The melts were cooled under a load, which was chosen to bring six trial glasses near their measured densities. So fast a quench leaves more disorder than a real glass has, and the composition may really crystallise or unmix. VASP then calculated the cells in r²SCAN+rVV10 at one k-point, without spin. A cell counts as relaxed if no force is over 0.15 eV/Å. A learned potential proposes how the ions follow a strain or a field, and directions in which it slides are pinned. That can leave one cell's modulus a fifth too high. The moduli are Voigt's averages, an upper bound. Neighbours are counted within 0.4 Å of the sum of their covalent radii but not across four-membered rings, and their means are over the atoms. The mean bond length averages each kind of bond's median. The formation energy is from the elements' crystals and molecules, whose runs had their own cutoff and k-meshes, with no correction. The electrons' responses are plain r²SCAN's. The spectrum is of independent electrons on a finer mesh, with the empty bands raised by HSE06's shift. Tauc's line is fitted where α is 100,000 to 400,000 per cm. The index is at 1550 nm, from that spectrum alone. The index leaves out the defects' absorption, below the Tauc gap or under 0.25 eV in r²SCAN. A nearly gapless cell's index can be a fifth from the others'.", "check_against_measurements": {"summary": "Against measurements on chalcogenide films and glasses, this method's mean error, and its root-mean-square error in a change, were: density 3% low and 4% (32 cases, and 1 with no value); Young's modulus 14% low and 20% (32 cases); index 7% high and 11% (18 cases); dielectric constant κ 4% high and 24% (8 cases, and 2 with no value); Tauc gap 22% low and 29% (27 cases). Over amorphous materials of all sorts, they were 1% high and 2% for 50 bond lengths, and 1% high and 13% for 53 coordination numbers. Between like materials the Tauc gap did no better than predicting no change. There were too few cases to judge dielectric constant κ. No formation energy or thermal conductivity was compared.", "properties": {"density": {"bar": "met", "least_change_taken_as_resolved": "10%"}, "Young's modulus": {"bar": "missed, with an error in a change of 20%, against a bar of 13% and 44% for predicting no change", "least_change_taken_as_resolved": "22%"}, "refractive index": {"bar": "missed, with an error in a change of 11%, against a bar of 3.5% and 22% for predicting no change", "least_change_taken_as_resolved": "13%"}, "mean bond length": {"bar": "missed, with an error in a change of 2.7% among films, against a bar of 2% and 22% for predicting no change", "least_change_taken_as_resolved": "4%"}, "mean coordination number": {"bar": "missed, with an error in a change of 13% (15% among films), against a bar of 10% and 69% for predicting no change", "least_change_taken_as_resolved": "17%"}}, "failed": {"Tauc gap, between like materials": "an error in a change of 29%, against a bar of 9% and 24% for predicting no change"}}, "atoms_in_the_cell": {"S": 56, "Sb": 44}, "density_g_per_cm3": 4.193, "youngs_modulus_gpa": 21.457, "mean_coordination": 2.52, "mean_bond_length_angstrom": 2.528, "formation_energy_ev_per_atom": -0.188, "static_dielectric_constant": 18.007, "refractive_index": 2.929, "tauc_gap_ev": 1.659, "bulk_modulus_gpa": 15.191, "shear_modulus_gpa": 8.484, "electronic_dielectric_constant": 8.34, "hse06_gap_between_levels_at_gamma_ev": 1.645, "failures": [], "structure_from_the_learned_potential": {"cubic_cell_side_angstrom": 14.044, "positions_angstrom": {"S": [[13.598, 9.666, 1.894], [11.832, 3.626, 13.495], [1.28, 4.477, 3.486], [10.783, 12.267, 12.473], [4.347, 7.03, 2.466], [10.401, 5.404, 1.782], [4.701, 3.429, 2.529], [6.644, 10.936, 2.976], [4.261, 5.112, 5.94], [12.264, 6.237, 7.409], [6.752, 3.263, 10.636], [10.741, 8.953, 10.584], [0.579, 0.587, 8.949], [5.505, 1.918, 7.795], [3.121, 10.434, 1.56], [10.032, 1.848, 2.627], [9.304, 12.265, 9.281], [13.69, 0.996, 11.997], [4.234, 13.698, 1.718], [13.626, 0.938, 3.502], [4.532, 12.167, 12.416], [3.109, 2.504, 10.433], [0.62, 8.535, 5.953], [0.709, 4.873, 11.864], [1.824, 7.245, 0.166], [7.732, 9.356, 8.374], [6.419, 14.01, 4.805], [12.355, 7.222, 13.524], [10.265, 10.988, 2.067], [9.714, 2.845, 8.026], [0.491, 12.799, 0.324], [2.792, 13.926, 5.87], [5.001, 1.829, 13.226], [9.93, 1.428, 11.283], [0.183, 11.956, 6.678], [9.208, 8.372, 13.876], [10.989, 8.773, 4.988], [9.366, 5.885, 9.526], [8.756, 6.18, 6.1], [7.812, 13.493, 14.007], [4.321, 5.716, 11.589], [8.344, 2.994, 13.815], [1.496, 10.014, 12.271], [5.106, 8.608, 5.291], [9.018, 12.186, 5.423], [2.005, 6.319, 8.704], [11.562, 0.063, 7.006], [7.306, 3.314, 5.249], [4.392, 9.16, 10.004], [6.81, 5.677, 0.385], [2.004, 2.927, 6.802], [6.004, 12.436, 8.287], [8.17, 7.751, 3.095], [1.59, 2.431, 0.618], [11.651, 3.435, 5.367], [13.256, 11.161, 10.019]], "Sb": [[8.382, 9.539, 10.851], [7.927, 0.074, 8.285], [1.479, 11.93, 10.744], [0.386, 11.839, 2.609], [3.767, 9.983, 13.221], [2.493, 11.53, 5.648], [9.932, 1.659, 5.872], [3.261, 0.06, 13.544], [2.443, 2.326, 2.942], [9.777, 0.979, 13.913], [10.05, 7.519, 7.725], [5.889, 7.728, 8.64], [0.335, 0.4, 6.468], [1.755, 8.505, 2.273], [10.472, 8.5, 2.433], [5.737, 6.41, 4.427], [11.472, 11.883, 5.812], [4.288, 0.272, 9.186], [7.848, 4.409, 7.571], [12.762, 7.077, 5.187], [6.241, 1.083, 1.144], [11.857, 12.953, 3.09], [5.162, 2.079, 5.354], [8.487, 12.543, 3.004], [4.748, 4.222, 9.605], [5.51, 12.001, 5.88], [11.209, 13.382, 10.306], [2.174, 6.791, 11.178], [7.319, 9.882, 5.178], [4.381, 5.189, 0.81], [1.809, 5.178, 5.819], [7.019, 8.119, 0.96], [13.518, 1.002, 0.455], [7.472, 6.741, 10.914], [1.052, 2.979, 9.088], [8.499, 3.838, 2.097], [10.268, 5.941, 13.397], [6.654, 0.779, 10.849], [2.693, 10.286, 8.551], [12.131, 2.758, 11.273], [0.483, 8.297, 8.387], [13.986, 5.462, 0.076], [12.259, 2.988, 3.078], [12.185, 10.295, 12.116]]}}, "structure_relaxed_by_dft": {"cubic_cell_side_angstrom": 14.149, "positions_angstrom": {"S": [[13.568, 9.833, 1.796], [11.881, 3.633, 13.765], [1.295, 4.435, 3.668], [10.914, 12.323, 12.532], [4.304, 7.129, 2.55], [10.378, 5.458, 1.878], [4.69, 3.442, 2.561], [6.595, 10.987, 2.992], [4.38, 5.114, 5.976], [12.431, 6.412, 7.511], [6.913, 3.102, 10.704], [10.814, 9.01, 10.559], [0.543, 0.617, 8.952], [5.642, 1.833, 7.858], [2.925, 10.531, 1.572], [10.137, 1.882, 2.679], [9.459, 12.292, 9.25], [13.912, 1.164, 12.107], [4.134, 13.842, 1.656], [13.575, 0.892, 3.53], [4.41, 12.278, 12.529], [3.236, 2.316, 10.499], [0.672, 8.753, 6.089], [0.505, 4.92, 12.052], [1.708, 7.35, 0.09], [7.734, 9.384, 8.491], [6.344, 14.073, 4.753], [12.344, 7.276, 13.706], [10.203, 11.058, 2.077], [9.804, 2.814, 8.092], [0.59, 12.978, 0.284], [2.763, 14.031, 5.956], [5.038, 1.877, 13.303], [9.779, 1.333, 11.406], [14.11, 12.313, 6.553], [9.21, 8.35, 13.983], [11.071, 8.828, 5.023], [9.578, 5.832, 9.565], [8.864, 6.105, 6.127], [7.719, 13.511, 14.053], [4.398, 5.315, 11.772], [8.328, 2.95, 13.982], [1.442, 10.075, 12.13], [5.189, 8.601, 5.448], [8.979, 12.391, 5.398], [2.438, 6.615, 8.753], [11.616, 0.082, 6.929], [7.33, 3.315, 5.322], [4.899, 8.723, 10.746], [6.771, 5.718, 0.454], [2.229, 3.024, 6.993], [6.097, 12.487, 8.235], [8.216, 7.867, 3.164], [1.558, 2.53, 0.672], [11.695, 3.479, 5.454], [13.318, 11.306, 9.929]], "Sb": [[8.454, 9.521, 10.949], [8.039, 14.129, 8.295], [1.486, 12.038, 10.608], [0.315, 11.983, 2.565], [3.607, 10.124, 13.344], [2.271, 11.621, 5.847], [9.987, 1.683, 5.89], [3.211, 0.173, 13.579], [2.467, 2.316, 2.969], [9.721, 0.865, 13.853], [10.128, 7.506, 7.747], [6.025, 7.645, 8.806], [0.346, 0.589, 6.44], [1.565, 8.566, 2.21], [10.535, 8.618, 2.491], [5.791, 6.457, 4.425], [11.453, 12.059, 5.686], [4.361, 0.154, 9.165], [7.956, 4.376, 7.651], [12.953, 7.245, 5.302], [6.22, 1.028, 1.109], [11.87, 13.104, 2.947], [5.191, 2.079, 5.436], [8.407, 12.636, 3.001], [4.884, 4.035, 9.699], [5.421, 12.09, 5.86], [11.195, 13.601, 10.435], [2.961, 7.165, 11.122], [7.305, 9.972, 5.195], [4.34, 5.275, 0.902], [1.934, 5.239, 5.921], [7.042, 8.157, 1.009], [13.638, 1.046, 0.406], [7.702, 6.68, 10.964], [1.185, 2.937, 9.212], [8.562, 3.786, 2.153], [10.292, 5.946, 13.599], [6.763, 0.616, 10.864], [2.946, 10.569, 8.498], [12.792, 3.316, 11.558], [0.792, 8.589, 8.533], [13.976, 5.522, 0.192], [12.312, 3.023, 3.16], [12.326, 10.375, 12.019]]}}, "run_times": ["melt and quench on a learned NEP in LAMMPS, and an anneal on PET-MAD-S 1.6, 6 runs (100 atoms): 1,103 to 1,231 s each on 4 vCPUs (AMD EPYC).", "r²SCAN+rVV10 relaxation in VASP, 6 runs (100 atoms): 849 to 1,474 s each on 16 vCPUs (AMD EPYC).", "r²SCAN response to a field in VASP, 3 runs (100 atoms): 800 to 1,386 s each on 16 vCPUs (AMD EPYC, Intel Xeon).", "r²SCAN+rVV10 force constants in VASP, 3 runs (100 atoms): 394 to 613 s each on 16 vCPUs (AMD EPYC, Intel Xeon).", "r²SCAN+rVV10 elastic constants in VASP, 6 runs (100 atoms): 639 to 1,072 s each on 16 vCPUs (AMD EPYC, Intel Xeon).", "HSE06 levels in VASP, 4 runs (100 atoms): 125 to 227 s each on 16 vCPUs (AMD EPYC, Intel Xeon).", "r²SCAN optical spectrum in VASP, 4 runs (100 atoms): 391 to 460 s each on 16 vCPUs (AMD EPYC, Intel Xeon).", "r²SCAN response to a field in VASP, with no result: 102 s on 16 vCPUs (AMD EPYC)."]}